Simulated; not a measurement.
{"formula": "LiNpTi2O8", "space_group": "C2/m", "property": "Bader charges", "method": {"name": "r²SCAN, with Bader's analysis of the density", "program": "our DFT code", "known_error": "In our tests on over 100 crystals, our DFT code's and VASP's mean charges of an element differed by 0.01 e in the median, and by about 0.3 e at most, in perchlorates, where our DFT code's match a calculation with all the electrons."}, "notes": ["Sites are numbered by element in the order of the structure's list, and are given only where an element's atoms differ by 0.05 e or more.", "A Bader charge is not an oxidation state: in a salt it's usually smaller, and in an alloy it also counts how the atoms share the space.", "Our own script averages the atoms' charges, and gives any maximum of the density on a bond between two like atoms of a non-metal or metalloid to those atoms.", "The values leave out spin–orbit coupling.", "The remaining notes are on the crystal's structure and ground state.", "Where empty 5f levels set the gap, that in r²SCAN can be far narrower than a hybrid functional's, and we haven't tested it against measurement.", "With spin–orbit coupling a gap in r²SCAN is usually too narrow, so it needn't be nearer the real one than the gap without."], "values": {"mean_charges_e": {"Li": 0.91, "Np": 2.99, "Ti": 2.32, "O": -1.07}, "charges_of_unlike_sites_e": {"O1": -1.11, "O2": -1.15, "O3": -0.94, "O4": -1.08}, "mean_basin_volumes_Å3": {"Li": 3.0, "Np": 13.0, "Ti": 7.2, "O": 13.5}}, "structure": {"cell": {"a": 6.819, "b": 6.791, "c": 5.975, "beta": 92.11}, "sites": [["Li", "2a", 0, 0, 0], ["Np", "2c", 0, 0, 0.5], ["Ti", "4i", 0.4708, 0, 0.2297], ["O", "4g", 0, 0.3187, 0], ["O", "4h", 0, 0.311, 0.5], ["O", "4i", 0.1949, 0, 0.724], ["O", "4i", 0.2014, 0, 0.247]], "relaxed_in": "r²SCAN", "starting_structure": "a calculated one from the Alexandria database"}, "ground_state": {"method": "r²SCAN", "program": "our DFT code", "energy_above_hull_meV_per_atom": 79, "magnetic_order": "none"}, "run_times": {"this_property": ["Our DFT code, r²SCAN single point with Bader charges (12 atoms, 288 k-points): 15 s on 4 vCPUs (AMD EPYC)."]}}